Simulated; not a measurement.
{"formula": "NiCoPd2Te6", "space_group": "R3", "property": "relaxed structure and formation energy", "method": {"name": "r²SCAN", "program": "dft", "known_error": "On magnetic metals in our tests, it missed measured formation enthalpies by 0.08 eV per atom and volumes by 2% on average. Its competing phases and elements may have used any of our builds. Put on one zero, their energies agreed within 0.13 meV per atom in nine of ten, but about one magnetic run in fifty ended in another state."}, "notes": ["The values with spin–orbit coupling rest on a further run, with no atom moved and the spins started along c. All the others leave it out.", "The hull is built from a list of measured and predicted phases of these elements, in the same method. Most of those were relaxed by a learned potential and then loosely by DFT, which in a few left the potential's cell as it was.", "In our tests the cohesive energies of 22 transition metals missed by 0.4 eV per atom on average, and a compound carries its elements' errors in proportion.", "The states at the Fermi level are averaged over about 0.1 eV.", "A label such as Pd1 counts that element's sites, in the structure's order.", "Our list of phases has no other structure of this formula, so none was compared.", "r²SCAN can give a metal moments that are too large, or that the real one lacks, and can choose the wrong order."], "values": {"formation_energy_eV_per_atom": -0.193, "energy_above_hull_meV_per_atom": 82, "cohesive_energy_eV_per_atom": 3.31, "band_gap_eV": 0.0, "states_at_fermi_level_per_eV_per_atom": 0.55, "unenhanced_sommerfeld_coefficient_mJ_per_K2_per_mol_of_atoms": 1.3, "density_g_per_cm3": 7.81, "volume_Å3_per_atom": 23.3, "magnetic_order": "ferromagnetic", "kind_of_order_is_decided_in_this_method": true, "net_moment_μB_per_formula_unit": 1.54, "formation_energy_with_spin_orbit_eV_per_atom": -0.191, "band_gap_with_spin_orbit_eV": 0.0, "states_at_fermi_level_with_spin_orbit_per_eV_per_atom": 0.53, "dimensions_of_bonding": 3, "is_polar": true, "nearest_neighbours_Å": {"Co–Te": 2.58, "Ni–Te": 2.61, "Pd–Te": 2.69}, "neighbours": {"Ni": "6 Te (3 at 2.61 and 3 at 2.69 Å) [NiTe₆ octahedron, angles 84 to 100°]", "Co": "6 Te (3 at 2.58 and 3 at 2.68 Å) [CoTe₆ octahedron, angles 84 to 100°]", "Pd1": "6 Te (3 at 2.70 and 3 at 2.73 Å) [PdTe₆ octahedron, angles 82 to 103°]", "Pd2": "6 Te (3 at 2.69 and 3 at 2.72 Å) [PdTe₆ octahedron, angles 83 to 103°]", "Te1": "1 Co at 2.58 Å, 1 Ni at 2.69 Å and 2 Pd at 2.70 and 2.72 Å", "Te2": "1 Ni at 2.61 Å, 1 Co at 2.68 Å and 2 Pd at 2.69 and 2.73 Å"}, "shortest_distances_of_other_pairs_Å": {"Ni–Pd": 3.45, "Co–Pd": 3.49}, "lowest_mixture_of_other_formulas": [{"formula": "CoPd2Te6", "space_group": "P-31m", "share_of_atoms": 0.45, "formation_energy_eV_per_atom": -0.283, "structure_is_by_analogy": true}, {"formula": "Ni2CoTe4", "space_group": "Imma", "share_of_atoms": 0.35, "formation_energy_eV_per_atom": -0.209, "structure_is_by_analogy": true}, {"formula": "Pd3Te2", "space_group": "R32", "share_of_atoms": 0.125, "formation_energy_eV_per_atom": -0.398, "structure_is_from": "OQMD"}, {"formula": "PdTe2", "space_group": "P-3m1", "share_of_atoms": 0.075, "formation_energy_eV_per_atom": -0.334, "structure_is_from": "the Materials Project"}], "energy_above_that_mixture_meV_per_atom": 82}, "structure": {"cell": {"a": 6.789, "c": 17.515}, "sites": [["Ni", "3a", 0, 0, 0], ["Co", "3a", 0, 0, 0.5012], ["Pd", "3a", 0, 0, 0.302], ["Pd", "3a", 0, 0, 0.8029], ["Te", "9b", -0.0189, 0.632, 0.2363], ["Te", "9b", 0.0362, 0.3559, 0.0704]], "relaxed_in": "r²SCAN", "before_relaxation": {"source": "a calculated one from the Alexandria database", "space_group": "R3", "cell": {"a": 6.991, "c": 16.247}, "sites": [["Ni", "3a", 0, 0, 0], ["Co", "3a", 0, 0, 0.496], ["Pd", "3a", 0, 0, 0.3124], ["Pd", "3a", 0, 0, 0.817], ["Te", "9b", 0.0057, 0.6466, 0.2434], ["Te", "9b", 0.0218, 0.3385, 0.0776]]}}, "notes_on_the_results": {"notes": ["DFT reaches this structure both by itself and after a learned potential has taken the relaxation's first steps. No distortion of lower symmetry was looked for, except any that an order of spins or orbitals brings, so the crystal may be unstable against one.", "Through its 6 Te, Ni shares a face with 1 Pd, edges with 3 Pd, and corners with 6 Co and 3 Pd. Through its 6 Te, Co shares a face with 1 Pd, edges with 3 Pd, and corners with 6 Ni and 3 Pd. Through its 6 Te, Pd1 shares a face with 1 Co, edges with 3 Ni, and corners with 3 Co and 6 Pd (Pd–Te–Pd 128 to 129°). Through its 6 Te, Pd2 shares a face with 1 Ni, edges with 3 Co, and corners with 3 Ni and 6 Pd (Pd–Te–Pd 128 to 129°).", "The formation energy is relative to ferromagnetic fcc Ni, ferromagnetic fcc Co (lower in r²SCAN than its usual form), fcc Pd (ferromagnetic in r²SCAN, unlike the real metal; the moments lower that metal by about 10 meV per Pd atom) and trigonal Te."]}, "run_times": {"relaxation_and_ground_state": ["The learned potential PET-OMat, first guess at the structure, which DFT may not use (10 atoms): 10 s on 4 vCPUs (AMD EPYC).", "r²SCAN single point, 4 runs (10 atoms): from 15 s (6×6×6 k-mesh, light settings) to 24 s (50 k-points, spin-polarised) on 4 vCPUs (AMD EPYC), summing to 76 s.", "r²SCAN single point, 27 runs (spin-polarised): from 13 s (10 atoms, 6×6×6 k-mesh, light settings) to 5.5 min (40 atoms, 128 k-points) on 16 vCPUs, summing to 28 min.", "r²SCAN relaxation, 5 runs (spin-polarised): from 12 s (10 atoms, 4×4×4 k-mesh, 2 steps) to 1.9 min (20 atoms, 98 k-points, 5 steps) on 16 vCPUs (AMD EPYC), summing to 3.8 min.", "r²SCAN single point with band energies (10 atoms, 8×8×8 k-mesh, bands at 172 k-points, spin-polarised): 80 s on 16 vCPUs (AMD EPYC).", "r²SCAN single point with density of states (10 atoms, 98 k-points, 784-point k-mesh for the density of states, spin-polarised): 26 s on 16 vCPUs (Intel Xeon).", "r²SCAN+SOC single point with density of states (10 atoms, 98 k-points, 784-point k-mesh for the density of states): 73 s on 16 vCPUs (AMD EPYC).", "Together these used 9.3 vCPU-hours."]}}